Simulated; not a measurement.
{"formula": "Gd2O3", "space_group": "P-3m1", "property": "surface energy and band edges", "of": {"face": "(0 0 0 1)", "termination": "O, with Gd at 0.63 Å beneath it as cut"}, "method": {"name": "r²SCAN on a slab, with HSE06 for the band edges that are marked so", "program": "dft", "known_error": "Magnets with a gap are untested, and on ten faces of other crystals ionisation energies were on average 0.8 eV too low in r²SCAN and 0.4 eV off in HSE06, and up to 1.7 and 1.1 too low."}, "notes": ["The slab was started in the crystal's magnetic order, and no other was tried at the face.", "The moments are sizes, for each element's outermost atoms, however deep those lie. Each is within a sphere whose radius is about 0.4 of its atom's shortest bond, so a change in that bond at the face changes the value by that alone.", "The cut breaks 16.6 Gd–O (2.35 Å) bonds per nm², for the two new faces together.", "The slab's atoms weren't shaken in DFT, so any distortion that orders the orbitals at the face may have been missed. In our tests with a U on six faces whose ions have a choice of orbitals, shaking lowered two surface energies, by 12 and 23%.", "The slab is bare and stoichiometric. A learned potential (PET-OMat, with Tb for Gd) chose its cut and starting positions, from which r²SCAN relaxed it, with its middle held. A reconstruction may have been missed.", "The remaining notes are on the crystal's structure and ground state.", "A real form can lie above another if it is made at high pressure or temperature. DFT can also misrank two forms, as r²SCAN puts rutile above anatase, and hcp Co above bcc.", "The gap in r²SCAN is typically 20 to 30% too narrow, by our tests.", "r²SCAN can choose the wrong magnetic order, or give one to a crystal that really has none."], "caution": "The crystal's structure or ground state is in some doubt; see the notes after the results.", "structure": {"cell": {"a": 3.726, "c": 5.903}, "sites": [["Gd", "2d", "1/3", "2/3", 0.2481], ["O", "1a", 0, 0, 0], ["O", "2d", "1/3", "2/3", 0.6458]], "relaxed_in": "r²SCAN", "starting_structure": "a calculated one from the Materials Project", "slab": {"atoms": 30, "thickness_A": 17.7, "surface_cell": {"a": 3.73, "b": 6.45, "gamma": 90.0}}}, "values": {"surface_energy_J_per_m2": 0.92, "ionisation_energy_eV": 6.24, "electron_affinity_eV": 1.89, "ionisation_energy_hse06_eV": 6.95, "electron_affinity_hse06_eV": 1.37, "gap_at_face_eV": 4.34, "tensile_surface_stress_averaged_over_directions_N_per_m": 4.1, "outer_atoms_move_out_from_slab_middle_A": {"O": 0.02}, "moment_within_spheres_of_topmost_atoms_μB": {"Gd": 6.84}, "their_moment_within_spheres_in_the_crystal_μB": {"Gd": 6.84}}, "measured": ["Measured on Gd2O3 (Ia-3): electron affinity 2.5 eV."], "ground_state": {"method": "r²SCAN", "program": "dft", "energy_above_hull_meV_per_atom": 30, "magnetic_order": "antiferromagnetic"}, "notes_on_the_results": {"notes": ["The remaining notes are on the crystal's structure and ground state.", "The crystal lies 30 meV per atom above another structure of this formula, a measured one (COD 4004084) in space group Ia-3."]}, "run_times": {"this_property": ["The learned potential PET-OMat, first guess at the structure, which DFT may not use (10 atoms): 9 s on 4 vCPUs (AMD EPYC).", "The learned potential PET-OMat, screening and relaxations of candidate slabs, 3 runs (at most 96 atoms): from 31 s (1 face) to 3.9 min (12 faces) on 16 vCPUs, summing to 6.4 min.", "r²SCAN relaxation in a fixed cell, 6 runs (spin-polarised, cell with vacuum): from 31 s (20 atoms, 15 k-points, 3 steps) to 26 min (60 atoms, 10 k-points, 5 steps) on 16 vCPUs (AMD EPYC), summing to 39 min.", "r²SCAN single point, 7 runs (spin-polarised): from 13 s (20 atoms, 60 k-points) to 7.4 min (60 atoms, 12 k-points, cell with vacuum) on 16 vCPUs (AMD EPYC), summing to 14 min.", "r²SCAN single point, 5 runs (spin-polarised): from 46 s (10 atoms, 90 k-points) to 66 s (20 atoms, 18 k-points, cell with vacuum) on 4 vCPUs, summing to 4.5 min.", "r²SCAN single point with band energies, 3 runs (spin-polarised, cell with vacuum): from 85 s (30 atoms, 24 k-points, bands at 26 k-points) to 18 min (60 atoms, 12 k-points, bands at 26 k-points) on 16 vCPUs (AMD EPYC), summing to 21 min.", "r²SCAN single point with band energies, 2 runs (10 atoms, bands at 1 k-point, spin-polarised): 23 s (48 k-points) and 24 s (45 k-points) on 4 vCPUs (Intel Xeon).", "HSE06 single point with band energies (10 atoms, 45 k-points, bands at 7 k-points, spin-polarised): 2.2 min on 16 vCPUs (AMD EPYC).", "HSE06 single point, 3 runs (spin-polarised, cell with vacuum): from 6.2 min (20 atoms, 8 k-points) to 27 min (40 atoms, 4 k-points) on 16 vCPUs (AMD EPYC), summing to 43 min.", "Together these used 34 vCPU-hours.", "These runs were for 3 cuts of its faces together."]}}